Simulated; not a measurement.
{"formula": "HfSnS3", "space_group": "Pnma", "property": "electronic permittivity and Born charges", "method": {"name": "HSE06 perturbation theory, with the ions held, on the structure from r²SCAN+rVV10", "program": "dft", "known_error": "In our tests of HSE06 on 19 crystals without moments, the electronic permittivity was typically 2% from the measured one, and at worst 35% too low."}, "notes": ["Those differ slightly, which adds to the error of any difference between the runs, and can by itself fail a check.", "The indices and the reflectance, at normal incidence, hold well below the gap and above the vibrations, and the polarisability is by Clausius and Mossotti's relation. A single permittivity is a mean over directions, and the single index and the reflectance follow from the mean electronic permittivity. The principal indices are listed lowest first, and the birefringence is their spread.", "Tensors have x along a and y in the plane of a and b, and a Born tensor is that of the atom at its site's listed position, with a row for each direction of the field. An element's sites are numbered in the structure's order.", "The structure's stability wasn't tested in HSE06.", "The values leave out spin–orbit coupling.", "The remaining notes are on the crystal's structure and ground state.", "The gap in r²SCAN+rVV10 is typically 20 to 30% too narrow, by our tests."], "caution": "Some of these results are doubtful; see the notes after them.", "structure": {"cell": {"a": 9.232, "b": 3.694, "c": 13.888}, "sites": [["Hf", "4c", 0.1604, 0.25, 0.0498], ["Sn", "4c", 0.0439, 0.25, 0.6712], ["S", "4c", 0.0142, 0.25, 0.8933], ["S", "4c", 0.1723, 0.25, 0.4942], ["S", "4c", 0.2691, 0.25, 0.2158]], "relaxed_in": "r²SCAN+rVV10", "starting_structure": "a measured one from the Crystallography Open Database"}, "values": {"electronic_permittivity": 7.5, "refractive_index": 2.74, "principal_refractive_indices": [2.642, 2.7, 2.868], "birefringence": 0.226, "reflectance_below_the_gap": 0.216, "electronic_polarisability_Å3_per_formula_unit": 19.3, "electronic_permittivity_tensor": [[7.29, 0, 0], [0, 8.23, 0], [0, 0, 6.98]], "born_charges_e": [{"site": "Hf", "mean": 4.72, "tensor": [[4.66, 0, 1.19], [0, 6.39, 0], [1.32, 0, 3.1]]}, {"site": "Sn", "mean": 2.92, "tensor": [[2.63, 0, -0.39], [0, 2.99, 0], [-0.59, 0, 3.12]]}, {"site": "S1", "mean": -2.77, "tensor": [[-2.57, 0, -0.28], [0, -3.09, 0], [-0.62, 0, -2.65]]}, {"site": "S2", "mean": -2.59, "tensor": [[-2.41, 0, -0.39], [0, -3.61, 0], [0.44, 0, -1.74]]}, {"site": "S3", "mean": -2.28, "tensor": [[-2.32, 0, -0.71], [0, -2.68, 0], [-0.38, 0, -1.83]]}]}, "ground_state": {"method": "r²SCAN+rVV10", "program": "dft", "energy_above_hull_meV_per_atom": 0, "magnetic_order": "none"}, "notes_on_the_results": {"notes": ["The field's k-mesh was a little too coarse. So HSE06's response is corrected by two thirds of the change that r²SCAN shows from that mesh to a converged one, since HSE06's electronic permittivity changed by about that share in our tests. Uncorrected, the mean electronic permittivity is 7.35.", "Where the gap without exact exchange is narrow or closed, as it is here, HSE06's electronic permittivity can be far off."]}, "run_times": {"this_property": ["HSE06 single point (20 atoms, 20 k-points): 34 s on 16 vCPUs (AMD EPYC).", "HSE06 DFPT permittivity and Born charges with their ground state (20 atoms, 20 k-points): 32 min on 32 vCPUs (AMD EPYC).", "r²SCAN DFPT permittivity and Born charges with their ground state (20 atoms, 20 k-points): 2.1 min on 16 vCPUs (AMD EPYC).", "r²SCAN DFPT permittivity and Born charges with their ground state (20 atoms, 60 k-points, further k-points of its own for the field's response): 2.6 min on 16 vCPUs (AMD EPYC).", "Together these used 18 vCPU-hours."]}}